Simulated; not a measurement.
{"formula": "LaBiO2S", "space_group": "P3m1", "property": "lattice thermal conductivity", "of": {"temperature_K": 300}, "method": {"name": "harmonic phonons by finite displacements in r²SCAN", "program": "Our DFT code for the forces and phonopy 4.13 for the interpolation, with our own scripts for the force constants and sums", "known_error": "In our tests of r²SCAN, 11 of 136 crystals with a measured structure had an imaginary mode, and in 7 crystals whose lowest mode was at 20i to 73i cm⁻¹, VASP's lay within 9 cm⁻¹ of it."}, "notes": ["Wavevectors q are in the reciprocal axes of the conventional cell.", "The vibrations are calculated without spin–orbit coupling, which can shift them with such heavy atoms.", "The remaining notes are on the crystal's structure and ground state.", "Without spin–orbit coupling, the gap in r²SCAN of a compound of Pb, Bi or Po can be far wider than the real one, as it is in PbTe and Bi₂Te₃.", "With spin–orbit coupling a gap in r²SCAN is usually too narrow, so it needn't be nearer the real one than the gap without."], "structure": {"cell": {"a": 4.018, "c": 6.871}, "sites": [["La", "1a", 0, 0, 0], ["Bi", "1b", "1/3", "2/3", 0.4392], ["O", "1a", 0, 0, 0.3504], ["O", "1b", "1/3", "2/3", 0.1002], ["S", "1c", "2/3", "1/3", 0.7193]], "relaxed_in": "r²SCAN", "starting_structure": "a calculated one from the Open Quantum Materials Database"}, "values": {"conductivity_W_per_m_K": null}, "ground_state": {"method": "r²SCAN", "program": "our DFT code", "energy_above_hull_meV_per_atom": 55, "magnetic_order": "none"}, "notes_on_the_results": {"notes": ["No conductivity was calculated, since the Boltzmann equation needs every phonon to be real.", "There are imaginary modes at 1 of the 9 wavevectors that were calculated. The lowest calculated mode is 30i cm⁻¹ at q = (1/3, 1/3, 1/3). It has 54% of its kinetic energy on Bi and 36% on O, and moves the atoms mostly perpendicular to c. O moves furthest. So the crystal would distort at 0 K, unless zero-point motion prevents it. Heat can make such a structure stable, which harmonic phonons can't show. The interpolation between the waves goes down to 64i cm⁻¹, which may be its own error."]}, "run_times": {"this_property": ["Our DFT code, r²SCAN single point, 47 runs: from 11 s (5 atoms, 192 k-points) to 56 s (15 atoms, 4×4×4 k-mesh) on 4 vCPUs (Intel Xeon), summing to 28 min.", "Our DFT code, r²SCAN single point, 36 runs (20 atoms, 48 k-points): 15 to 37 s each on 16 vCPUs (Intel Xeon), summing to 15 min.", "Our DFT code, r²SCAN DFPT permittivity and Born charges with their ground state (5 atoms, 144 k-points, further k-points of its own for the field's response): 16 s on 4 vCPUs (Intel Xeon).", "phonopy, phonon spectrum and thermal properties from given force constants (5 atoms): 1 s on 4 vCPUs (AMD EPYC).", "phonopy, phonon density of states from given force constants (5 atoms): 2 s on 4 vCPUs (AMD EPYC).", "Together these used 6.0 vCPU-hours."]}}